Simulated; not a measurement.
{"formula": "Rb2Ba6Sb5HO", "space_group": "I4/mcm", "property": "dielectric response", "method": {"name": "r²SCAN perturbation theory for the field, and r²SCAN+rVV10 finite displacements for the vibrations, at 0 K", "program": "dft"}, "notes": ["In our tests on crystals that have gaps under 1.5 eV and no Pb or Bi, the electronic permittivity was up to 40% off.", "Any group that turns in the real crystal, and would add to the static permittivity, is held here in one orientation.", "The indices and the reflectance, at normal incidence, hold well below the gap and above the vibrations, and the polarisability is by Clausius and Mossotti's relation. A single permittivity is a mean over directions, and the single index and the reflectance follow from the mean electronic permittivity. The principal indices are listed lowest first, and the birefringence is their spread.", "Tensors have x along a and y in the plane of a and b, and a Born tensor is that of the atom at its site's listed position, with a row for each direction of the field. An element's sites are numbered in the structure's order.", "The listed frequencies are harmonic, at Γ and transverse, with each degenerate set given once. Stability away from Γ wasn't calculated.", "The values leave out spin–orbit coupling.", "The remaining notes are on the crystal's structure and ground state.", "Without spin–orbit coupling, a narrow gap in r²SCAN+rVV10 of a compound of Sb, Te, Hg or Tl can be too wide as well as too narrow."], "caution": "Some of these results are doubtful; see the notes after them.", "values": {"static_permittivity": 14.5, "electronic_permittivity": 7.0, "ionic_permittivity": 7.53, "refractive_index": 2.65, "principal_refractive_indices": [2.442, 2.743, 2.743], "birefringence": 0.301, "reflectance_below_the_gap": 0.204, "electronic_polarisability_Å3_per_formula_unit": 86.9, "static_permittivity_tensor": [[14.6, 0, 0], [0, 14.6, 0], [0, 0, 14.3]], "electronic_permittivity_tensor": [[7.52, 0, 0], [0, 7.52, 0], [0, 0, 5.96]], "born_charges_e": [{"site": "Rb", "mean": 1.23, "tensor": [[0.97, 0.18, 0], [0.18, 0.97, 0], [0, 0, 1.74]]}, {"site": "Ba1", "mean": 2.62, "tensor": [[2.88, -0.49, 0], [0.49, 2.88, 0], [0, 0, 2.11]]}, {"site": "Ba2", "mean": 2.19, "tensor": [[2.32, 0.35, -0.35], [0.35, 2.32, -0.35], [-0.09, -0.09, 1.95]]}, {"site": "Sb1", "mean": -2.95, "tensor": [[-3.15, 0, 0], [0, -3.15, 0], [0, 0, -2.55]]}, {"site": "Sb2", "mean": -2.28, "tensor": [[-2.46, 0.31, -0.06], [0.31, -2.46, -0.06], [-0.17, -0.17, -1.92]]}, {"site": "O", "mean": -3.03, "tensor": [[-2.96, 0, 0], [0, -2.96, 0], [0, 0, -3.17]]}, {"site": "H", "mean": -1.38, "tensor": [[-1.04, 0.09, 0], [-0.09, -1.04, 0], [0, 0, -2.07]]}], "infrared_active_frequencies_cm-1": [40, 43, 45, 59, 64, 73, 73, 75, 80, 88, 91, 95, 105, 106, 110, 160, 272, 315, 401, 432, 954], "permittivity_that_each_adds": [1.63, 0.13, 0.0, 0.01, 1.03, 0.0, 0.02, 0.05, 0.04, 0.55, 0.3, 0.94, 0.42, 0.24, 0.89, 0.01, 0.49, 0.23, 0.37, 0.04, 0.14], "other_optical_frequencies_cm-1": [34, 39, 43, 45, 53, 54, 54, 59, 61, 62, 62, 68, 69, 71, 75, 75, 77, 83, 84, 85, 85, 86, 86, 93, 93, 94, 95, 98, 102, 104, 116, 118, 123, 135, 141, 161, 161, 161, 278, 301, 941], "highest_polar_longitudinal_frequency_cm-1": 988}, "structure": {"cell": {"a": 8.822, "c": 28.066}, "sites": [["Rb", "8h", 0.1677, 0.6677, 0], ["Ba", "8f", 0, 0, 0.0932], ["Ba", "16l", 0.1586, 0.6586, 0.194], ["Sb", "4a", 0, 0, 0.25], ["Sb", "16l", 0.116, 0.616, 0.3974], ["O", "4b", 0, 0.5, 0.25], ["H", "4c", 0, 0, 0]], "relaxed_in": "r²SCAN+rVV10", "starting_structure": "a calculated one from the Materials Project"}, "ground_state": {"method": "r²SCAN+rVV10", "program": "dft", "energy_above_hull_meV_per_atom": 16, "magnetic_order": "none"}, "notes_on_the_results": {"notes": ["The least direct gap is only 1.19 eV in r²SCAN+rVV10, whose gaps are usually too narrow, so the electronic permittivity and the figures that grow with it may be too large. In our tests r²SCAN's ε∞ was 7% above measurement in GaAs, but 29% in Cu₂O, whose band edge has d states.", "Of the 7.53 that the ions add to the mean permittivity, 1.63 comes from the vibration at 40 cm⁻¹ (kinetic energy 64% Ba and 32% Sb), 1.03 from that at 64 cm⁻¹ (56% Rb, 23% Ba and 20% Sb) and 0.94 from that at 95 cm⁻¹ (48% Sb and 47% Ba). The polar vibrations' mean frequency, weighted by what each adds and taken over inverse squares, is 66 cm⁻¹.", "The lowest optical vibration's kinetic energy is 49% Ba, 33% Sb and 18% Rb, and the highest one's 100% H.", "The structure's symmetry forbids piezoelectricity."], "on_the_method": {"known_error": "In our tests against measurements, in r²SCAN, electronic permittivities of main-group and closed-shell compounds were typically 4% too high (65 crystals), and static ones under 20 were 4% off (85, mostly measured at room temperature), but no tested crystal was molecular or hydrogen-bonded."}}, "run_times": {"this_property": ["r²SCAN+rVV10 finite-difference Γ-point phonons with their ground state (30 atoms, 32 k-points): 10 min on 16 vCPUs (Intel Xeon).", "r²SCAN DFPT permittivity and Born charges with their ground state (30 atoms, 32 k-points, further k-points of its own for the field's response): 2.9 min on 16 vCPUs (Intel Xeon).", "Together these used 3.5 vCPU-hours."]}}